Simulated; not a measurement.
{"title": "The binding of Mn–O pairs in Al", "host": {"structure": "face-centred cubic", "space_group": "Fm-3m (225)", "sites_in_the_supercell": 108, "its_shortest_side_Å": 12.0}, "method": "Plane-wave PAW DFT in VASP 6.6.1, at 0 K and with no zero-point energy, in one periodic supercell of the ideal crystal. The learned potential PET-MAD proposed starts, and r²SCAN relaxed them. PBEsol and RPBE are single points on those structures, scaled to each one's own volume, and might themselves prefer others. r²SCAN is corrected to a denser k-mesh, on which the other two ran self-consistently. All three share r²SCAN's correction for elastic images. Relaxations were at a fixed lattice, at 420 eV on a 2×2×2 shifted mesh. The pairs' began shaken, and any symmetry that they nearly ended with was then made exact. The guests' values are from final single points at 500 eV, on a 4×4×4 shifted mesh in r²SCAN, with Gaussian smearing of 0.2 eV extrapolated to none. The denser mesh is 6×6×6 shifted, with r²SCAN's density held, so VASP warns of its stress and forces, which aren't used. The potential relaxed 35 placings of the pair, and r²SCAN 3 of those: the nearest few, and the potential's lowest. So a lower form, or a bound one further apart, can have been missed. Sites are compared without the correction for images, with a replaced atom going to the bulk. Alone, Mn was relaxed with spin. The pairs were relaxed with spin, from one set of starting moments. A run with spin began with a few cycles of PBEsol+U, which aren't meant to converge, so that its moments started full. No value has a U.", "definitions": "A binding energy is the total energy of the two lone guests' cells, less that of the pair's cell and the perfect one, so it's positive where they attract. It's corrected for each cell's elastic energy with its periodic images, by point dipoles in an anisotropic continuum, from r²SCAN's stresses and stiffness in all three methods. Each guest is on the site that r²SCAN found lowest for it alone, of those listed as tried, and may shift in a pair. Only the lowest place of each sort is given, and another, such as a second kind of void, can lie within 0.03 eV. The host lacks only the atoms that the guests replace. No further vacancy, antisite or third guest takes part, and nothing precipitates, though any of those may lie far lower. Spins are collinear, with no spin–orbit coupling. A relaxation volume is that by which the free crystal would swell, and a moment is that in the atom's own sphere. A guest's neighbours are the host's atoms up to 0.35 Å beyond its nearest. A lone guest's offset of under 0.1 Å from its site may only be left from a shaken start.", "lab_check": "Pairs of a substitutional and an interstitial guest missed our mark against measurements. For O with Ti, V and Ta in Nb, r²SCAN binds too weakly by 0.19, 0.14 and 0.24 eV (27, 25 and 80%), so its mean error is 37% of their mean binding, where the mark was 30%. The signs and the order are right. Those measurements (Lauf and Altstetter, Acta Metall. 27, 1979) rest on a model of trapping in alloys of a few per cent. No other host, and no interstitial but O, was checked.", "known_errors": "The cell's size is probably the largest error. Going from 108 to 256 atoms moved r²SCAN's binding energy of the closest pair by 0.004 eV (2%) for Al–Al in Cu and 0.005 (10%) for Cu–Cu in Al, but by 0.08 (48%) for Ti–O in Al, whose greatest fell by 0.06 (60%). So one of under about 0.1 eV may be the cell's, even where the methods agree. Relaxing at the coarser settings can leave 0.02 eV, which is 20% of a weak binding of 0.1 eV. In five cases, denser meshes moved r²SCAN's by up to 0.024 eV (at most 14% of a case's largest), and the other two methods', with the shared correction, by up to 0.04 (at most 42%). In two, a higher cutoff with harder datasets moved them by up to 0.008 eV (5%). Those tests moved a lone guest's relaxation volume by up to 1.3 Å³ (20%). A harder search with the same potential, from another seed, found no lower pair in 6 of 6 cases. All these tests were in Al or Cu, but for one of the self-consistent mesh in Mo. Halving the smearing moves a binding energy by 0.005 eV on average (5% of a weak one), and by up to 0.025. No second code has repeated these values.", "host's_volume_per_atom_Å³": {"r²SCAN": 15.85, "PBEsol": 16.19, "RPBE": 16.76}, "lone_guests_in_r²SCAN": {"Mn": {"site": "in place of Al", "neighbours_Å": "12 Al at 2.78", "off_its_site_Å": 0.0, "Bader_charge": -0.35, "moment_μB": 3.26, "relaxation_volume_Å³": -4.8, "principal_elastic_dipoles_eV": [-2.8, -2.8, -2.8]}, "O": {"site": "between the sites", "other_sites_tried_eV_above_it": {"off-centre in a vacancy of Al": 0.64}, "neighbours_Å": "4 Al at 1.87", "Bader_charge": -1.86, "relaxation_volume_Å³": 8.4, "principal_elastic_dipoles_eV": [4.9, 4.9, 4.9]}}, "pairs": [{"distance_Å": 2.06, "binding_energy_eV": {"r²SCAN": -0.332, "PBEsol": -0.394, "RPBE": -0.354}, "of_which_the_corrections_eV": {"for_images": -0.005, "r²SCAN's_to_the_densest_mesh": 0.053}, "r²SCAN": {"shared_neighbours": 0, "change_in_relaxation_volume_Å³": 3.1, "host's_largest_move_Å": 0.14, "Mn": {"neighbours_Å": "3 Al at 2.66, 6 Al at 2.81", "off_its_site_Å": 0.22, "Bader_charge": -0.19, "moment_μB": 3.46}, "O": {"neighbours_Å": "3 Al at 1.83", "Bader_charge": -1.76, "moment_μB": 0.01}}}, {"distance_Å": 3.41, "binding_energy_eV": {"r²SCAN": -0.016, "PBEsol": -0.002, "RPBE": -0.016}, "of_which_the_corrections_eV": {"for_images": -0.008, "r²SCAN's_to_the_densest_mesh": 0.024}, "r²SCAN": {"shared_neighbours": 2, "host's_largest_move_Å": 0.17, "Mn": {"neighbours_Å": "2 Al at 2.75, 3 Al at 2.76, 3 Al at 2.79, 2 Al at 2.80, 2 Al at 2.81", "off_its_site_Å": 0.05, "Bader_charge": -0.39, "moment_μB": 3.24}, "O": {"neighbours_Å": "1 Al at 1.85, 3 Al at 1.87", "Bader_charge": -1.86, "moment_μB": -0.01}}}, {"distance_Å": 4.35, "binding_energy_eV": {"r²SCAN": 0.038, "PBEsol": 0.037, "RPBE": 0.026}, "of_which_the_corrections_eV": {"for_images": -0.008, "r²SCAN's_to_the_densest_mesh": 0.037}, "r²SCAN": {"shared_neighbours": 1, "host's_largest_move_Å": 0.17, "Mn": {"neighbours_Å": "1 Al at 2.69, 1 Al at 2.76, 2 Al at 2.77, 4 Al at 2.78, 4 Al at 2.79", "off_its_site_Å": 0.02, "Bader_charge": -0.32, "moment_μB": 3.28}, "O": {"neighbours_Å": "3 Al at 1.87, 1 Al at 1.88", "Bader_charge": -1.86, "moment_μB": 0.0}}}], "greatest_binding_energy_of_these_eV": {"r²SCAN": 0.038, "PBEsol": 0.037, "RPBE": 0.026}, "the_methods'_agreement": {"the_closest_form": "repels in r²SCAN, PBEsol and RPBE", "each_method's_lowest_form": "attracts in r²SCAN, PBEsol and RPBE", "methods_that_prefer_another_form_than_r²SCAN's_by_over_0.02_eV": "none"}, "pairing_constant": {"about": "The number of pairs over the product of the lone guests' numbers, all three counted per host atom, in a dilute solution at equilibrium. It's summed over the listed forms that bind, each by its number of orientations, and has no vibrational or magnetic entropy, so it's good only to an order of magnitude at best. It's less sure where a lone guest rattles on its site, as F does in Cu, whose 24 orientations could as well count as one. The guests may not move fast enough to reach it.", "log10_at_100_°C": {"r²SCAN": 1.6, "PBEsol": 1.6, "RPBE": 1.4}, "log10_at_400_°C": {"r²SCAN": 1.4, "PBEsol": 1.4, "RPBE": 1.3}}, "atoms_near_r²SCAN's_lowest_pair_Å": "Mn 0.00 0.00 0.00; O -2.99 -1.01 -2.99; Al -1.91 -2.08 -4.08; Al -4.08 -2.08 -1.91; Al -4.08 0.06 -4.08; Al -1.90 0.07 -1.90; Al 1.96 -0.01 1.96; Al 1.96 -1.97 -0.01; Al -0.01 -1.97 1.96; Al 1.96 1.96 0.00; Al 0.00 1.96 1.96; Al -1.97 -0.01 1.96; Al 1.96 -0.01 -1.97; Al -1.97 1.98 0.01; Al 0.01 1.98 -1.97; Al -1.98 -1.98 0.02; Al 0.02 -1.98 -1.98; Al -2.00 -4.02 -2.00; Al -1.99 2.00 -3.99; Al -3.99 2.00 -1.99; Al -4.01 -0.01 0.02; Al 0.02 -0.01 -4.01; Al -2.00 -0.01 -6.02; Al -6.02 -0.01 -2.00; Al -4.00 -4.03 -4.00; Al -4.00 -2.01 -6.02; Al -6.02 -2.01 -4.00", "doubts": ["Some of these results are doubtful; see the notes after them."], "notes_on_the_results": {"doubts": ["At 3.41 and 4.35 Å, the correction to the densest mesh is over half the size of r²SCAN's binding energy, and a denser one could change it again. The methods share that mesh, so their agreement doesn't test it."]}, "run_times": ["a reference's energy against its size, by r²SCAN in VASP (1 atoms): 53 s on 32 vCPUs (AMD EPYC).", "a reference's energy against its size, by PBEsol in VASP (1 atoms): 31 s on 32 vCPUs (AMD EPYC).", "a reference's energy against its size, by RPBE in VASP (1 atoms): 35 s on 32 vCPUs (AMD EPYC).", "a relaxation by r²SCAN at the quick settings, in VASP, 10 runs (108 to 109 atoms): 159 to 2,285 s each on 32 vCPUs (AMD EPYC, Intel Xeon).", "the strained host, for its stiffness, by r²SCAN in VASP, 6 runs (1 atoms): 191 to 357 s each on 32 vCPUs (AMD EPYC).", "tests of the perfect cell for a distortion and a moment, by r²SCAN in VASP (108 atoms): 1,274 s on 32 vCPUs (AMD EPYC).", "a single point by r²SCAN at the final settings, and on a denser mesh with its density held, in VASP, 7 runs (108 to 109 atoms): 702 to 18,133 s each on 32 vCPUs (AMD EPYC, Intel Xeon).", "a search with the learned potential PET-MAD, 6 runs: 48 to 222 s each on 8 vCPUs (AMD EPYC, Intel Xeon).", "a single point by PBEsol at the final settings, in VASP, 6 runs (108 to 109 atoms): 220 to 9,126 s each on 32 vCPUs (AMD EPYC, Intel Xeon).", "a single point by RPBE at the final settings, in VASP, 6 runs (108 to 109 atoms): 363 to 8,752 s each on 32 vCPUs (AMD EPYC, Intel Xeon)."]}